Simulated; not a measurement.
{"formula": "CsNaPaS3", "space_group": "P2_1/m", "property": "refractive index and optical absorption", "method": {"name": "r²SCAN+rVV10 by independent particles, moved to HSE06's gap, without excitons, local fields, phonons or spin–orbit coupling", "program": "dft", "known_error": "We have no test on magnets, and in our tests on 54 other crystals with direct gaps over 1.2 eV, it missed the refractive index measured below the gap by 3% on average."}, "notes": ["Spin–orbit coupling, which is left out, splits a partly filled f shell, and may change the gap and this spectrum markedly.", "The onsets share the error of HSE06's gap. We have no test on such magnets, and in our tests on four magnetic dioxides of actinides HSE06 missed the measured gap by 0.3 eV on average.", "Coordinates of k are in the reciprocal axes of the conventional cell.", "The remaining notes are on the crystal's structure and ground state.", "Few compounds of Pa have been made, so a missing competing phase is likelier than usual.", "A partly filled 5f shell has several states in r²SCAN, and a calculation can end in one that is up to 0.1 eV per atom above the lowest, with another gap and another ranking of the magnetic orders.", "r²SCAN puts the filled 5f levels of protactinium too high and the empty ones too low, so the real gap may be much wider than r²SCAN's.", "With spin–orbit coupling a gap in r²SCAN+rVV10 is usually too narrow, so it needn't be nearer the real one than the gap without.", "r²SCAN+rVV10 can choose the wrong magnetic order, or give one to a crystal that really has none."], "caution": "Some of these results are doubtful; see the notes after them.", "structure": {"cell": {"a": 8.482, "b": 4.201, "c": 10.803, "beta": 104.59}, "sites": [["Cs", "2e", 0.1139, 0.25, 0.168], ["Na", "2e", 0.8283, 0.25, 0.4593], ["Pa", "2e", 0.3852, 0.25, 0.8274], ["S", "2e", 0.0864, 0.25, 0.6774], ["S", "2e", 0.5192, 0.25, 0.2961], ["S", "2e", 0.6857, 0.25, 0.0174]], "relaxed_in": "r²SCAN+rVV10", "starting_structure": "a calculated one from the Alexandria database"}, "values": {"refractive_index_at_long_wavelengths": 2.02, "electronic_permittivity": 4.07, "refractive_index_at_589_nm": 2.22, "refractive_index_at_589_nm_by_polarisation": {"at 29° from a": 2.04, "at 43° from c": 2.24, "along b": 2.35}, "birefringence_at_long_wavelengths": 0.131, "birefringence_at_589_nm": 0.311, "abbe_number": null, "onset_of_direct_absorption_at_1_per_μm_eV": 2.19, "onset_above_band_gap_eV": 0.08, "onset_of_direct_absorption_at_10_per_μm_eV": 2.26, "direct_absorption_at_589_nm_per_μm": 0, "efficiency_of_an_ideal_solar_cell_0.5_μm_thick_by_direct_absorption_percent": 15.7}, "ground_state": {"method": "r²SCAN+rVV10", "program": "dft", "energy_above_hull_meV_per_atom": 70, "magnetic_order": "ferromagnetic", "kind_of_order_is_decided_in_this_method": false}, "notes_on_the_results": {"notes": ["Every transition is moved up by 1.62 eV, which makes the least direct gap 2.19 eV, as in HSE06. The band gap in HSE06 is 2.10 eV, and without phonons nothing is absorbed between the two.", "The transition across r²SCAN+rVV10's least direct gap, at a point near k = (0.5, 0.44, −0.49), is weak: its Kane energy 2|p|²/m is 0.02 eV, as a mean over polarisations. That is summed over the 2 transitions within about 0.03 eV of the lowest. No transition at that point up to 3.0 eV higher has a mean Kane energy of 1 eV. But absorption is strong just above that gap, so the transition across the least direct gap doesn't describe the edge.", "The polarisations' onsets lie close together: their spread, from where one reaches 1 per μm to where all do, is 0.03 eV.", "Up to 9 eV, the mean ε₂, smoothed by 0.1 eV, has peaks of 1.1 at 2.3 eV, 4.8 at 5.6 eV and 4.8 at 6.7 eV.", "The mean index doesn't rise from 656 nm to 486, where it is 2.12 and 1.99, so it has no Abbe number.", "Sunlight (AM1.5G) offers 12.4 mA/cm² above the band gap of 2.10 eV, of which a film 500 nm thick on a mirror, with no reflection at its front, absorbs 9.5 by direct transitions. With only the radiative loss of a perfect absorber with that gap, a film's efficiency would be 15.7%. That is as uncertain as the absorption near the edge.", "The shift exceeds the gap that it corrects, so the strength of the absorption near the edge is uncertain. Where that absorption is strong, the index is uncertain too, even at long wavelengths. In a magnet one shift for all transitions is crude, and those within an ion's own shell, which colour many such crystals, are missing. With Pa, spin–orbit coupling could lower the edge by anything from almost nothing to about 1.2 eV, and no value from this spectrum is corrected for that. If p, d or f levels of Pa form a band edge, spin–orbit coupling mixes them, which can brighten a weak or forbidden transition, though not one that parity forbids. r²SCAN+rVV10 misplaces the f levels of Pa, so the transitions from or to them are unreliable.", "The remaining notes are on the crystal's structure and ground state.", "The ground state's moments on protactinium are the spins alone, without the orbital moments that spin–orbit coupling brings. The real moments on protactinium, and their order, may be quite different, or they may vanish.", "The magnetic order is undecided, since the lowest states are too close to rank with confidence."]}, "run_times": {"this_property": ["HSE06 single point with band energies, 2 runs (12 atoms, 30 k-points, bands at 10 k-points, spin-polarised): 7.3 to 14 min each on 16 vCPUs (Intel Xeon).", "PBEsol+U single point, 2 runs (12 atoms, 8 k-points, spin-polarised): 21 s to 3.8 min each on 4 vCPUs (Intel Xeon).", "PBEsol+U search for the lowest filling of the orbitals (12 atoms, 8 k-points, spin-polarised, light settings): 3.1 min on 4 vCPUs (Intel Xeon).", "r²SCAN+rVV10 single point with independent-particle optics, 2 runs (12 atoms, 192 k-points, spin-polarised): 2.7 min (1 k-point for the optics, 44 empty bands) and 17 min (90 empty bands, k·p interpolation between the k-points) on 16 vCPUs (Intel Xeon).", "Together these used 12 vCPU-hours."]}}